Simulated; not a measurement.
{"formula": "Ba2LaUO6", "space_group": "I4/m", "property": "magnetic ground state among collinear orders", "method": {"name": "r²SCAN+U (U = 1 eV on uranium)", "program": "dft", "known_error": "On oxides and halides of Ce and uranium we have tested it on only two measured magnets, which are too few to give its error."}, "notes": ["The moments are spins alone, and a site's is that within a sphere whose radius is about 0.4 of its atom's shortest bond.", "The values with spin–orbit coupling rest on a further run, with no atom moved and the spins started along c. All the others leave it out. A small change in an actinide's spin doesn't show that the coupling matters little.", "The moments on uranium are the spins alone, without the orbital moment, which opposes the spin and is usually as large or larger. The real moments on uranium, and their order, may be quite different, or they may vanish.", "In our tests on UO₂, CeO₂ and CeF₃, the gap in r²SCAN+U was about 1 to 3 eV too narrow (against the measured gaps in Chen and Kaltsoyannis, J. Phys. Chem. C 126, 11426, 2022; Lukens et al., Chemical Science, 2023; and Itoh et al., Journal of Luminescence, 2009).", "With spin–orbit coupling a gap in r²SCAN+U is usually too narrow, so it needn't be nearer the real one than the gap without."], "caution": "Some of these results are doubtful; see the notes after them.", "structure": {"cell": {"a": 6.241, "c": 9.056}, "sites": [["Ba", "4d", 0, 0.5, 0.25], ["La", "2a", 0, 0, 0], ["U", "2b", 0, 0, 0.5], ["O", "4e", 0, 0, 0.2619], ["O", "8h", 0.1978, 0.331, 0]], "relaxed_in": "r²SCAN+U (U = 1 eV on uranium)", "starting_structure": "a calculated one from the Alexandria database"}, "values": {"magnetic_order": "antiferromagnetic", "kind_of_order_is_decided_in_this_method": false, "net_moment_μB_per_formula_unit": 0.0, "site_moments_μB": {"U": [0.9, -0.9]}, "with_spin_orbit": {"sizes_of_spin_moments_μB": {"U": 0.84}}, "without_it_on_the_same_k_points": {"sizes_of_spin_moments_μB": {"U": 0.9}}, "list_of_orders": [{"order": "the ground state's order (spins opposed in half of the U–U pairs at 6.24 Å and half at 6.32 Å)", "energy_meV_per_magnetic_atom": -0.4}, {"order": "spins opposed in none of the U–U pairs at 6.24 Å and all at 6.32 Å", "energy_meV_per_magnetic_atom": -0.1}, {"order": "parallel spins", "energy_meV_per_magnetic_atom": 0}, {"order": "spins opposed in all of the U–U pairs at 6.24 Å and half at 6.32 Å", "energy_meV_per_magnetic_atom": 0.0}]}, "ground_state": {"method": "r²SCAN+U", "program": "dft", "energy_above_hull_meV_per_atom": 8}, "notes_on_the_results": {"notes": ["By their coarse meshes of k-points, the list's energies can be several meV off.", "The lowest orders that were compared lie within 1 meV per magnetic atom of each other, so in this method the crystal would order only below about 10 K, if at all, unless other pairs of spins couple more strongly.", "The crystal lies 8 meV per atom above another structure of this formula, one built by analogy with a form of Ba₂PrNbO₆, in space group R-3.", "The magnetic order is undecided, since the lowest states are too close to rank with confidence. One of them has a net moment of 1.0 μB per formula unit, and the values are for another. Spins are opposed in half of the U–U pairs at 6.24 Å and in half at 6.32 Å. The spins form alternating (101) layers, 5.1 Å apart. With its spins parallel, the net moment is 1.00 μB per formula unit, which counts the spin outside the spheres too.", "This is the lowest state found from five collinear starts. The list's distances and energies, per U, are from rougher runs with fewer k-points, on the structure relaxed from parallel spins. With the full k-points, and relaxed only where that promised a gain, this state lies 0.4 meV per U below parallel spins. Relaxing this order promised next to no gain, so its structure is the one to which the parallel start relaxed. The gap depends on the order: in r²SCAN+U and on the same k-points, another state, with a net moment of 1.0 μB per formula unit, has a gap that is 0.07 eV narrower. The list leaves out the state without moments, which lies at +857.", "The electrons with a U may settle in several states, and this is the lowest that a search found in this cell."]}}